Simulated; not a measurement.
{"series": "O K edges: perfect cells of amorphous In–Ga–Zn oxides in which Zn is 5/6 of the cations", "what_changes": "how much of the rest is Ga, in place of In, and the rate of cooling where the members' names differ in it", "about": "These values are gathered from the members' own records, and the series may have further members that aren't given here. A pair of members is compared in the methods that have both. The methods disagree on it if two put it in opposite orders, each by more than any stated margin, and it's otherwise too close to tell if one is within that margin. Signs are counted likewise. A percentage is null where the mean size is within the margin. Agreement between methods doesn't show that they're right.", "quantities": [{"quantity": "the mean over a film of the edge of an O drawn at random, in eV", "methods_and_checks": ["Plane-wave PAW DFT in VASP 6.6.1, with the potentials In_d, Ga_d_GW, Zn, O and H, at 450 eV, in a periodic amorphous cell of about 72 metal atoms, made self-consistent at the one k-point (¼, ¼, ¼). Each run begins with a rough one in PBEsol, which in a charged cell gives a BRMIX warning, as it starts from neutral atoms. Every run is a single point at a structure that r²SCAN relaxed in our DFT code, in a cell that a learned potential had quenched. The O K edge is the absorption of X-rays by one O's 1s electron, in the dipole approximation, as the mean of three polarisations. The cell is made self-consistent, without spin, with a whole 1s electron or half of one taken from that O and from the cell, in the meta-GGA r²SCAN or LAK. With that density held, the empty levels are found at four special k-points. A line's energy is its level, plus the cost in total energy of the whole hole in the same functional, plus one constant for each method, which puts crystalline ZnO's highest peak at 537.6 eV, the median of seven published spectra, which span 1.1 eV. Lines are Gaussians, 1 eV wide at half height, and there are no vibrations or excitations of a second electron. Everything is for 528 to 548 eV. The edge is where the cross-section first reaches 0.25 Mb, the mean energy is weighted by it, and a peak is a maximum that stands out by 3% of the highest. An initial-state shift is the depth of r²SCAN's 1s level with no hole, less the mean in the perfect cell. The O were drawn at random. In, Ga and Zn count as bonded to O within 2.65, 2.35 and 2.5 Å, and to H within 2.45, 2.2 and 2.25, and H to O within 1.3. At three sites in r²SCAN with a whole hole, a 3×3×3 mesh in place of the four k-points changed the cross-section by 1% on average, and moved the edge and peaks by at most 0.1 eV, though a faint peak can come or go. No larger cell was tried, and no second code has repeated a spectrum. Six measured peaks of crystalline β-Ga₂O₃, In₂O₃ and Mg(OH)₂ were compared with our nearest ones. On the scale that we had fixed beforehand, from the highest peaks of ZnO and MgO, r²SCAN's with a whole hole were 1.0 eV off on average, or 30% of the peaks' spacing, which misses our bar of 15%. That matched different peaks of MgO, so after seeing the spectra we set the scale here on ZnO alone. On it the miss is 0.5 eV (15%) with a whole hole in either functional, which is no fresh test. Half a hole does as well on the oxides, but gives no separate first peak in the hydroxide. The heights weren't checked, and we found no measured spectrum of a film like these or of a defect. The methods share their atoms, so they can agree on a difference that is only the sample's scatter."], "members": [{"member": "In:Ga:Zn = 1:0:5, cooled at 30 K/ps", "note": "Over 48 values, with a standard error of about 0.05.", "r²SCAN, whole hole": 531.84, "r²SCAN, half a hole": 531.65, "LAK, whole hole": 531.77}, {"member": "In:Ga:Zn = 0:1:5, cooled at 30 K/ps", "note": "Over 56 values, with a standard error of about 0.04.", "r²SCAN, whole hole": 532.28, "r²SCAN, half a hole": 532.18, "LAK, whole hole": 532.16}], "agreement": {"margin": 0.07, "all methods": {"on_each_member's_sign": {"agree": 2, "disagree": 0}, "on_each_pair's_order": {"agree": 1, "disagree": 0}}, "r²SCAN, half a hole against r²SCAN, whole hole": {"on_each_member's_sign": {"agree": 2, "disagree": 0}, "on_each_pair's_order": {"agree": 1, "disagree": 0}, "mean_difference": -0.145, "mean_absolute_difference_as_percent_of_the_mean_size": 0.0, "mean_absolute_difference_in_changes_between_members_as_percent_of_their_mean_size": 20.5}, "LAK, whole hole against r²SCAN, whole hole": {"on_each_member's_sign": {"agree": 2, "disagree": 0}, "on_each_pair's_order": {"agree": 1, "disagree": 0}, "mean_difference": -0.095, "mean_absolute_difference_as_percent_of_the_mean_size": 0.0, "mean_absolute_difference_in_changes_between_members_as_percent_of_their_mean_size": 11.4}}}, {"quantity": "the mean over a film of the mean energy of an O drawn at random, in eV", "methods_and_checks": ["Plane-wave PAW DFT in VASP 6.6.1, with the potentials In_d, Ga_d_GW, Zn, O and H, at 450 eV, in a periodic amorphous cell of about 72 metal atoms, made self-consistent at the one k-point (¼, ¼, ¼). Each run begins with a rough one in PBEsol, which in a charged cell gives a BRMIX warning, as it starts from neutral atoms. Every run is a single point at a structure that r²SCAN relaxed in our DFT code, in a cell that a learned potential had quenched. The O K edge is the absorption of X-rays by one O's 1s electron, in the dipole approximation, as the mean of three polarisations. The cell is made self-consistent, without spin, with a whole 1s electron or half of one taken from that O and from the cell, in the meta-GGA r²SCAN or LAK. With that density held, the empty levels are found at four special k-points. A line's energy is its level, plus the cost in total energy of the whole hole in the same functional, plus one constant for each method, which puts crystalline ZnO's highest peak at 537.6 eV, the median of seven published spectra, which span 1.1 eV. Lines are Gaussians, 1 eV wide at half height, and there are no vibrations or excitations of a second electron. Everything is for 528 to 548 eV. The edge is where the cross-section first reaches 0.25 Mb, the mean energy is weighted by it, and a peak is a maximum that stands out by 3% of the highest. An initial-state shift is the depth of r²SCAN's 1s level with no hole, less the mean in the perfect cell. The O were drawn at random. In, Ga and Zn count as bonded to O within 2.65, 2.35 and 2.5 Å, and to H within 2.45, 2.2 and 2.25, and H to O within 1.3. At three sites in r²SCAN with a whole hole, a 3×3×3 mesh in place of the four k-points changed the cross-section by 1% on average, and moved the edge and peaks by at most 0.1 eV, though a faint peak can come or go. No larger cell was tried, and no second code has repeated a spectrum. Six measured peaks of crystalline β-Ga₂O₃, In₂O₃ and Mg(OH)₂ were compared with our nearest ones. On the scale that we had fixed beforehand, from the highest peaks of ZnO and MgO, r²SCAN's with a whole hole were 1.0 eV off on average, or 30% of the peaks' spacing, which misses our bar of 15%. That matched different peaks of MgO, so after seeing the spectra we set the scale here on ZnO alone. On it the miss is 0.5 eV (15%) with a whole hole in either functional, which is no fresh test. Half a hole does as well on the oxides, but gives no separate first peak in the hydroxide. The heights weren't checked, and we found no measured spectrum of a film like these or of a defect. The methods share their atoms, so they can agree on a difference that is only the sample's scatter."], "members": [{"member": "In:Ga:Zn = 1:0:5, cooled at 30 K/ps", "note": "Over 48 values, with a standard error of about 0.03.", "r²SCAN, whole hole": 538.57, "r²SCAN, half a hole": 538.77, "LAK, whole hole": 538.53}, {"member": "In:Ga:Zn = 0:1:5, cooled at 30 K/ps", "note": "Over 56 values, with a standard error of about 0.03.", "r²SCAN, whole hole": 538.62, "r²SCAN, half a hole": 538.92, "LAK, whole hole": 538.55}], "agreement": {"margin": 0.04, "all methods": {"on_each_member's_sign": {"agree": 2, "disagree": 0}, "on_each_pair's_order": {"agree": 0, "disagree": 0, "too_close_to_tell": 1}}, "r²SCAN, half a hole against r²SCAN, whole hole": {"on_each_member's_sign": {"agree": 2, "disagree": 0}, "on_each_pair's_order": {"agree": 1, "disagree": 0}, "mean_difference": 0.25, "mean_absolute_difference_as_percent_of_the_mean_size": 0.0, "mean_absolute_difference_in_changes_between_members_as_percent_of_their_mean_size": 200.0}, "LAK, whole hole against r²SCAN, whole hole": {"on_each_member's_sign": {"agree": 2, "disagree": 0}, "on_each_pair's_order": {"agree": 0, "disagree": 0, "too_close_to_tell": 1}, "mean_difference": -0.055, "mean_absolute_difference_as_percent_of_the_mean_size": 0.0, "mean_absolute_difference_in_changes_between_members_as_percent_of_their_mean_size": 60.0}}}]}